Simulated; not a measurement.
{"formula": "CuInTi4Se8", "space_group": "R3m", "property": "magnetic ground state among collinear orders", "method": {"name": "r²SCAN", "program": "dft", "known_error": "On insulators without a U in our tests, it told rightly whether a magnet has a net moment or is an antiferromagnet in 124 of 135, missed measured ordered moments by 0.4 μB on average, and gave an order to 9 of 22 that really have none. Its competing phases and elements may have used any of our builds. Put on one zero, their energies agreed within 0.13 meV per atom in nine of ten, but about one magnetic run in fifty ended in another state."}, "notes": ["The moments are spins alone, and a site's is that within a sphere whose radius is about 0.4 of its atom's shortest bond.", "A label such as Ti2 counts that element's sites, in the structure's order."], "caution": "Some of these results are doubtful; see the notes after them.", "values": {"magnetic_order": "antiferromagnetic", "kind_of_order_is_decided_in_this_method": true, "net_moment_μB_per_formula_unit": 0.0, "site_moments_μB": {"Ti2": [0.78, -0.78], "Ti1": [0.78, -0.78], "Se3": [0.04, -0.04], "Se2": [0.04, -0.04]}, "list_of_orders": [{"order": "the ground state's order (spins opposed in none of the Ti1–Ti2 pairs at 3.58 Å and all at 4.06 Å)", "energy_meV_per_magnetic_atom": -6.4}, {"order": "parallel spins", "energy_meV_per_magnetic_atom": 0}, {"order": "spins opposed in all of the Ti1–Ti2 pairs at 3.58 Å and none at 4.06 Å", "energy_meV_per_magnetic_atom": 0.0}, {"order": "spins opposed in all of the Ti1–Ti2 pairs at 3.58 Å and all at 4.06 Å", "energy_meV_per_magnetic_atom": 3.6}]}, "structure": {"cell": {"a": 7.582, "c": 18.771}, "sites": [["Cu", "3a", 0, 0, 0], ["In", "3a", 0, 0, 0.2538], ["Ti", "3a", 0, 0, 0.6247], ["Ti", "9b", 0.1881, 0.8119, 0.4528], ["Se", "3a", 0, 0, 0.3904], ["Se", "3a", 0, 0, 0.8734], ["Se", "9b", 0.1613, 0.8387, 0.7044], ["Se", "9b", 0.1811, 0.8189, 0.1988]], "relaxed_in": "r²SCAN", "starting_structure": "a calculated one from the Open Quantum Materials Database"}, "ground_state": {"method": "r²SCAN", "program": "dft", "energy_above_hull_meV_per_atom": 12}, "notes_on_the_results": {"notes": ["By their coarse meshes of k-points, the list's energies can be several meV off.", "The crystal's relaxation began in space group F-43m with 14 atoms in the primitive cell, and didn't keep that symmetry.", "Spins are parallel out to 3.58 Å, and opposed in all of the Ti1–Ti2 pairs at 4.06 Å and in none of the Ti2–Ti2 pairs at 4.28 Å. The spins form (001) layers 3.0 to 3.2 Å apart, two up and two down. In the usual cubic axes of the undistorted crystal, they are (111) layers.", "This is the lowest state found from 22 collinear starts. The list's distances and energies, per Ti, are from rougher runs with fewer k-points, on one structure close to the final one. With the two compared states relaxed and with the full k-points, this state lies 6.4 meV per Ti below parallel spins. The list leaves out further states, from +48 up. In the list, the state at 0 is a metal.", "The starting structure's symmetry leaves electrons in a partly filled degenerate level, so strains that split it were tried too, and led to this state. Parallel spins weren't found with the same distortion, so the small difference between the two may hold more than a coupling of the spins.", "Without a U, the gap in r²SCAN of a compound with moments on an open d shell can be several times too narrow."]}}